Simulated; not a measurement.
{"guest": "Br", "face": "C54-TiSi₂(111)", "about": "Br in place of Ti, from the face inwards. That bears on whether it gathers at the face of a growing film of TiSi2, or is buried in it. The face was cut from the crystal with a = 4.81, b = 8.27, c = 8.54 Å, with Si outermost.", "method": "Plane-wave PAW DFT in VASP 6.6.1, with its usual datasets at 450 eV. rev-vdW-DF2 made the structures, from the proposals of the learned potential PET-MAD. RPBE, BEEF-vdW and r²SCAN+rVV10 are single points on those, with all lengths scaled to each one's own lattice. The face is an ideal one, in a small cell with no other defect, and energies are electronic unless they say otherwise. The slab is Ti18Si36, 10.6 Å thick with its lowest 15 atoms held, in a cell of 0.68 nm² by 24.4 Å. Its k-mesh is 3×2 shifted for structures and 5×4 shifted for energies, which are extrapolated from a Gaussian smearing of 0.2 eV, and have a dipole correction. The slab's runs have no spin, and each state was tested for a magnet from one start in rev-vdW-DF2. As the clean slab relaxed, an atom moved by 1.07 Å from the ideal cut. Against rev-vdW-DF2's, lengths are +0.7% in RPBE, -0.1% in BEEF-vdW, -0.4% in r²SCAN+rVV10. The guest is counted from HBr less ½ H2, in the gas, and the atom that it replaces from solid Ti, which needn't be in equilibrium with this compound.", "search": "One Ti atom was replaced in each of 3 of its planes. At each site, PET-MAD relaxed 32 starts up to 1.5 Å off the site, and DFT the lowest one or two that stayed within 2.4 Å of it and left the other atoms on theirs. Any structure in which whole planes of the film had slid was set aside, even if lower, since these values are for the unfaulted film. The guest may be lower between the atoms, on top of the face, or where a neighbour has filled the site, none of which is sought here, and nor is any barrier.", "known_errors": ["Our check against measurements, mostly quoted ones, had only lone atoms in pure metals, with no halogen and only two on a lattice site. It added the interstitials' zero-point energies. For the deepest H's energy against the enthalpy of solution in the bulk, in 14 cases (H), rev-vdW-DF2 was off by a mean 0.11 eV (24% of their mean size), and by 21% in the changes between them, which met our mark. The first figure is 42% in RPBE, 52% in BEEF-vdW and 23% in r²SCAN+rVV10. For the face's state against the deepest, beside the enthalpy of segregation, in 15 cases (C, S, Si and H), rev-vdW-DF2 was off by a mean 0.29 eV (23% of their mean size), and by 56% in the changes between them, which missed our mark. The first figure is 25% in RPBE, 25% in BEEF-vdW and 30% in r²SCAN+rVV10. Those on a lattice site were off by 0.70 eV (50%) and 0.75 eV (79%), against measurements that we had marked beforehand as weak.", "In random samples, the differences between a case's states and tops moved by a mean 0.01 eV (1% of their mean size) and at most 0.10 eV, in 174 cases, with two more k-points each way in rev-vdW-DF2. Lone atoms' formation energies then moved by a mean 0.01 eV (1% of their mean size) and at most 0.14 eV, in 171 cases. The Bader charges' grid wasn't tested.", "Our DFT code, a second code with its own datasets, differed on the energies between states and tops by a mean 0.02 eV (1% of their mean size) and at most 0.14 eV, in 122 cases, and in r²SCAN+rVV10 by a mean 0.02 eV (1% of their mean size) and at most 0.15 eV, in 122 cases. It didn't repeat the formation energies.", "On lattice sites, a larger slab moved those differences in rev-vdW-DF2 by a mean 0.11 eV (13% of their mean size) and at most 0.53 eV, in 18 cases, and the formation energies by a mean 0.09 eV (5% of their mean size) and at most 0.59 eV, in 20 cases.", "Between the atoms, a larger slab moved those differences in rev-vdW-DF2 by a mean 0.08 eV (4% of their mean size) and at most 0.37 eV, in 9 cases, and the formation energies by a mean 0.05 eV (4% of their mean size) and at most 0.20 eV, in 9 cases.", "With three times the starts, on the same potential, 1 of 119 states and 1 of 15 tops were new or over 0.05 eV lower."], "sites": [{"site_under_the_outermost_atoms_Å": 1.0, "outcome": "No minimum was found with the guest on that site. DFT's starts ended 2 with the guest over 2.4 Å from the site."}, {"site_under_the_outermost_atoms_Å": 1.8, "outcome": "No minimum was found with the guest on that site. DFT's starts ended 2 with the guest over 2.4 Å from the site."}, {"site_under_the_outermost_atoms_Å": 4.7, "the_guest_lies": "beside or over the vacancy, rather than in it", "formation_energy_eV": {"rev-vdW-DF2": 5.81, "RPBE": 6.47, "BEEF-vdW": 6.39, "r²SCAN+rVV10": 6.48, "range": "0.67 eV, 11% of their mean size", "signs": "agree"}, "in_rev-vdW-DF2": {"move_off_the_site_Å": 0.86, "height_over_the_clean_face's_outermost_atoms_Å": -5.03, "nearest_neighbours_Å": {"Si": [2.35, 2.44], "Ti": [2.68, 2.72]}, "bader_charge_e": -0.73, "largest_move_of_a_film_atom_Å": 0.68, "it_and_its_neighbours_Å": "Br 0.00 0.00 -5.03; Si -0.59 -0.29 -7.29; Si -1.12 -1.90 -3.98; Ti 1.15 -2.37 -5.49; Ti -2.58 0.65 -5.57"}}], "run_times": ["rev-vdW-DF2 single points on a crystal at several volumes in VASP, 2 runs (2 to 6 atoms): 539 to 784 s each on 16 vCPUs (AMD EPYC).", "RPBE single points on a crystal at several volumes in VASP, 2 runs (2 to 6 atoms): 63 to 281 s each on 16 vCPUs (AMD EPYC).", "BEEF-vdW single points on a crystal at several volumes in VASP, 2 runs (2 to 6 atoms): 542 to 917 s each on 16 vCPUs (AMD EPYC).", "r²SCAN+rVV10 single points on a crystal at several volumes in VASP, 2 runs (2 to 6 atoms): 160 to 1,004 s each on 16 vCPUs (AMD EPYC).", "a search with the learned potential PET-MAD, 4 runs (54 atoms): 56 to 100 s each on 16 vCPUs (AMD EPYC).", "rev-vdW-DF2 relaxation of a slab in VASP, with the learned potential PET-MAD choosing the steps, 8 runs (54 atoms): 406 to 2,102 s each on 16 vCPUs (AMD EPYC, Intel Xeon).", "rev-vdW-DF2 single point on a slab in VASP, with Bader's charges by critic2, 3 runs (54 atoms): 554 to 620 s each on 16 vCPUs (AMD EPYC).", "RPBE, BEEF-vdW and r²SCAN+rVV10 single points on a slab in VASP, 2 runs (54 atoms): 1,650 to 2,745 s each on 16 vCPUs (AMD EPYC, Intel Xeon).", "rev-vdW-DF2 test for spin in VASP, 2 runs (54 atoms): 631 to 1,102 s each on 16 vCPUs (AMD EPYC).", "rev-vdW-DF2 relaxation of a molecule, and its single points in four functionals, in VASP, 2 runs (2 atoms): 132 to 145 s each on 16 vCPUs (AMD EPYC)."]}